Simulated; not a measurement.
{"formula": "K2GeSeS2", "space_group": "P-1", "property": "band gap", "method": {"name": "HSE06, without phonons or spin–orbit coupling, but for the values that name the coupling", "program": "dft", "known_error": "In our tests on 150 semiconductors to which it gave 1 to 4 eV, HSE06 missed the measured gap by 0.3 eV on average, and was up to about 1 eV too narrow in ionic ones."}, "notes": ["Coordinates of k are in the reciprocal axes of the conventional cell."], "values": {"band_gap_eV": 3.26, "gap_type": "direct", "valence_top_at": "zone-boundary point k = (0, 0.5, 0)", "conduction_bottom_at": "zone-boundary point k = (0, 0.5, 0)", "least_direct_gap_eV": 3.26, "band_gap_with_spin_orbit_eV": 3.24}, "structure": {"cell": {"a": 6.68, "b": 7.276, "c": 8.187, "alpha": 74.66, "beta": 71.65, "gamma": 67.2}, "sites": [["K", "2i", 0.0938, 0.1881, 0.1327], ["K", "2i", 0.3631, 0.5442, 0.301], ["Ge", "2i", 0.365, 0.0553, 0.6854], ["Se", "2i", 0.1549, 0.3838, 0.7194], ["S", "2i", 0.2847, 0.9527, 0.4766], ["S", "2i", 0.3751, 0.8242, 0.914]], "relaxed_in": "r²SCAN+rVV10", "starting_structure": "a calculated one from the Open Quantum Materials Database"}, "ground_state": {"method": "r²SCAN+rVV10", "program": "dft", "energy_above_hull_meV_per_atom": 2, "band_gap_eV": 2.52, "magnetic_order": "none"}, "notes_on_the_results": {"notes": ["The valence bands are as high at a point near k = (0.3, 0.55, −0.25), to within 0.01 eV.", "The gap with spin–orbit coupling is HSE06's, less the 0.02 eV that the coupling takes from the gap in r²SCAN on this structure."]}, "run_times": {"this_property": ["HSE06 single point with band energies (12 atoms, 36 k-points, bands at 8 k-points): 30 s on 16 vCPUs (Intel Xeon).", "r²SCAN single point (12 atoms, 36 k-points): 14 s on 4 vCPUs (Intel Xeon).", "r²SCAN single point (12 atoms, 120 k-points): 7 s on 16 vCPUs (Intel Xeon).", "r²SCAN single point with band energies, 2 runs (12 atoms, 36 k-points): 6 s (bands at 53 k-points) and 14 s (bands at 131 k-points) on 16 vCPUs (Intel Xeon).", "r²SCAN single point with band energies (12 atoms, 36 k-points, bands at 30 k-points): 21 s on 4 vCPUs (Intel Xeon).", "r²SCAN+SOC single point with band energies (12 atoms, 36 k-points, with a search for the band edges over many further k-points): 23 s on 16 vCPUs (Intel Xeon).", "Together these used 24 vCPU-minutes.", "Of these, the runs added for a study of the band edges with spin–orbit coupling (methods run: r²SCAN, r²SCAN+SOC) used 16 vCPU-minutes.", "A calculation may also rest on runs that weren't added for it."]}}